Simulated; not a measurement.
{"material": "ScSi on InAlAs₂(110)", "family": "semiconductors under one contact", "design": {"semiconductor": "InAlAs2", "face": "(110)", "contact": "ScSi"}, "name": "ScSi on InAlAs₂(110)", "semiconductor": "InAlAs2", "semiconductor_face": "(110)", "contact": "ScSi", "contact_structure": "CrB type", "contact_space_group": "Cmcm", "spin": "none, so any magnetic order is left out", "terminating_element": null, "segregated_element": null, "method": "Periodic cells of alternating semiconductor and contact, each with two interfaces and its own orientation of the contact, which takes the strain. The learned potential PET-MAD chose each cell's endings and arrangement. Our DFT code then relaxed all but the semiconductor's middle in r²SCAN (PAW, 480 eV). A barrier joins r²SCAN's Fermi level to the bulk's HSE06 band edges through the electrostatic potential in that middle, with spin–orbit coupling in the valence edge. It and the interface energy are means of the cell's two interfaces. The interface energy is against the bulk semiconductor and the strained contact, whose strain energy is the learned potential's, at the chemical potentials given, which are in the middle of any range that is left free, and against the pure element for any added atoms. That with no reservoir has each cell at the potentials that favour it least, of those that the two crystals allow with the difference between the two mixed elements held as given. A relaxation has settled once its forces are under 0.12 eV/Å and the next step promises under 0.03 eV, or once they are under 0.35 eV/Å and two steps have gained under 0.03 eV.", "check_against_measurements": {"summary": "The calculated electron barriers were compared with 84 published values, for cleanly laid metals and a few silicides on 16 semiconductors, and their difference between two semiconductors under one contact was 0.42 eV off (root mean square), or 0.38 eV without two partly finished cases. Diamond, SiC, GaN and ZnO were then set aside, as their barriers had been 0.6 to 1.2 eV off in separate checks of changing the contact, and on the other eleven it was 0.30 eV off, against 0.58 eV for predicting none, with barriers that were 0.16 eV too low on average, and nearly 0.4 eV on ZnS, ZnTe and CdTe. The difference between two contacts on one III–V crystal was worse than predicting none, and so was that between two nitrides or other such compounds on Si or Ge. On Ge, counting a later comparison, six of the seven contacts that were calculated under 0.35 eV measure 0.49 to 0.60. The ordered alloys, InAs, GaSb, AlSb, AlP, BP, BAs, BeTe, CdSe, the polar faces of CdS, compound contacts on any of these but Si and Ge, hole barriers, interface energies and the effect of changing the face are unchecked.", "properties": {"electron barrier": {"bar": "missed, with an error in a change of 0.42 eV, against a bar of 0.40 and 1.50 for predicting no change, once two partly finished cases are counted", "least_change_taken_as_resolved": "0.45 eV"}}, "failed": {"a barrier's change between two contacts on one III–V crystal": "an error in a change of 0.22 eV, against a bar of 0.40 and 0.17 for predicting no change", "a barrier's change between two nitrides or other such compounds on Si or Ge": "an error in a change of 0.36 eV, against a bar of 0.40 and 0.26 for predicting no change"}}, "notes": ["arsenic's chemical potential is against its layers as r²SCAN relaxed them, which lie much further apart than in grey arsenic", "every interface is clean and at 0 K; the search lets the outer 3 to 4 Å of each crystal mix, which for a reactive metal can take up most or all of the contact, as that may be only 11 Å thick", "the search is short and can miss the lowest arrangement, and the barriers have no image lowering or band bending", "the k-mesh is shifted to leave out the zone's centre, so states at a band's very edge aren't sampled; a negative barrier means that the Fermi level lies in the band, and its size is rough", "VASP supplied the band edges' small steps from the k-mesh to the true extrema, and the spin–orbit shift", "the two mixed elements' chemical potentials differ as the energies of formation of InAs and AlAs do, or as nearly as the contact allows", "InAlAs₂ is an ordered crystal, which stands for the alloy with equal parts"], "caution": "Some of these results are doubtful; see the notes after them.", "electron_barrier_eV": 0.27, "hole_barrier_eV": 1.09, "hse06_band_gap_eV": 1.36, "interface_energy_J_per_m2": 0.3, "interface_energy_with_no_reservoir_J_per_m2": 1.22, "values_are": "means over the cells", "cells_without_a_result": 0, "barrier_standard_error_eV": 0.13, "barrier_standard_error_is": "from the difference between a cell's two interfaces", "chemical_potentials_against_the_elements_eV": {"In": -0.37, "Al": -0.85, "As": -0.37, "Sc": -0.89, "Si": -0.89}, "cells": [{"contact_face": "(021)", "contact_strains_percent": [4.1, -4.1], "area_angstrom2": 98.1, "formula": "Al24As53In25Sc38Si30", "electron_barrier_eV": 0.38, "hole_barrier_eV": 0.98, "interface_energy_J_per_m2": 0.32, "rough_electron_barriers_at_the_semiconductors_upper_and_lower_faces_from_the_field_in_its_middle_eV": [0.61, 0.15], "k_mesh": [4, 2, 1], "largest_force_eV_per_angstrom": 0.072, "relaxation_settled": true, "thickest_mixed_layer_angstrom": 1.9, "contact_atoms": 68, "contact_atoms_over_3.6_angstrom_from_the_semiconductors": 44, "structure_from_the_learned_potential": {"lattice_angstrom": [[8.311, 0.0, 0.0], [0.0, 11.803, 0.0], [-1.964, -1.451, 39.319]], "species": ["Sc", "Sc", "Sc", "Sc", "Sc", "Sc", "Sc", "Sc", "Si", "Si", "Si", "Si", "Si", "Si", "Si", "Si", "Sc", "Sc", "Sc", "Sc", "Sc", "Sc", "Sc", "Sc", "In", "In", "As", "As", "As", "As", "As", "In", "In", "Sc", "Al", "Al", "As", "As", "Al", "Al", "As", "As", "As", "As", "As", "As", "In", "In", "In", "In", "Al", "Al", "Al", "Al", "As", "As", "As", "As", "As", "As", "As", "As", "In", "In", "In", "In", "Al", "As", "Al", "As", "Al", "As", "Al", "As", "As", "As", "As", "As", "In", "In", "In", "In", "Al", "As", "Al", "As", "Al", "As", "Al", "As", "As", "As", "As", "As", "In", "In", "In", "In", "Al", "As", "Al", "As", "Al", "As", "Al", "As", "As", "As", "As", "As", "In", "In", "In", "In", "Al", "Al", "Al", "Al", "As", "As", "As", "As", "As", "As", "In", "Sc", "Sc", "Sc", "Sc", "Sc", "As", "As", "Si", "Si", "Si", "Si", "Si", "Si", "Sc", "Sc", "Sc", "Sc", "Sc", "Sc", "Sc", "Sc", "Si", "Si", "Si", "Si", "Si", "Si", "Si", "Si", "Sc", "Sc", "Sc", "Sc", "Sc", "Sc", "Sc", "Sc", "Si", "Si", "Si", "Si", "Si", "Si", "Si", "Si"], "cartesian_positions_angstrom": [[8.215, 7.696, -18.79], [4.031, 7.698, -18.781], [6.124, 1.802, -18.77], [1.964, 1.799, -18.757], [6.118, 10.406, -18.708], [8.203, 4.472, -18.678], [4.041, 4.468, -18.676], [1.961, 10.404, -18.681], [6.107, 5.949, -17.539], [8.195, 11.873, -17.534], [4.036, 11.855, -17.53], [1.986, 5.965, -17.522], [6.116, 8.262, -17.049], [1.972, 8.329, -16.948], [4.047, 2.351, -16.867], [8.203, 2.364, -16.857], [8.236, 6.416, -15.856], [8.075, 9.714, -15.831], [6.111, 3.896, -15.827], [1.985, 3.862, -15.818], [6.106, 0.598, -15.787], [4.178, 9.679, -15.768], [1.963, 0.55, -15.732], [4.01, 6.484, -15.734], [6.274, 7.784, -14.223], [1.728, 8.22, -14.077], [6.149, 10.492, -13.847], [8.266, 4.57, -13.801], [4.088, 4.509, -13.778], [3.285, 11.138, -13.625], [0.757, 10.889, -13.59], [6.248, 2.537, -13.464], [2.028, 2.509, -13.421], [4.312, 9.032, -12.277], [0.026, 5.843, -11.668], [4.148, 5.704, -11.598], [2.153, 7.255, -11.552], [6.198, 7.173, -11.526], [0.071, 11.784, -11.357], [4.058, 0.226, -11.372], [6.274, 1.303, -11.224], [1.998, 1.486, -11.07], [4.157, 10.347, -9.51], [8.294, 4.687, -9.416], [4.174, 4.593, -9.37], [0.019, 10.377, -9.346], [6.289, 8.759, -9.374], [2.05, 8.744, -9.354], [6.266, 3.031, -9.276], [2.046, 3.134, -9.116], [4.172, 11.769, -7.301], [0.0, 11.772, -7.263], [4.167, 5.897, -7.268], [8.298, 5.917, -7.267], [6.245, 1.331, -7.281], [6.224, 7.252, -7.261], [2.085, 7.224, -7.256], [2.084, 1.311, -7.251], [8.311, 10.455, -5.194], [8.311, 4.554, -5.194], [4.156, 10.455, -5.194], [4.156, 4.554, -5.194], [6.233, 8.852, -5.194], [6.233, 2.951, -5.194], [2.078, 8.852, -5.194], [2.078, 2.951, -5.194], [8.311, 0.0, -3.117], [6.233, 7.249, -3.117], [8.311, 5.901, -3.117], [6.233, 1.348, -3.117], [4.156, 0.0, -3.117], [2.078, 7.249, -3.117], [4.156, 5.901, -3.117], [2.078, 1.348, -3.117], [8.311, 10.455, -1.039], [8.311, 4.554, -1.039], [4.156, 10.455, -1.039], [4.156, 4.554, -1.039], [6.233, 8.852, -1.039], [6.233, 2.951, -1.039], [2.078, 8.852, -1.039], [2.078, 2.951, -1.039], [8.311, 0.0, 1.039], [6.233, 7.249, 1.039], [8.311, 5.901, 1.039], [6.233, 1.348, 1.039], [4.156, 0.0, 1.039], [2.078, 7.249, 1.039], [4.156, 5.901, 1.039], [2.078, 1.348, 1.039], [8.311, 10.455, 3.117], [8.311, 4.554, 3.117], [4.156, 10.455, 3.117], [4.156, 4.554, 3.117], [6.233, 8.852, 3.117], [6.233, 2.951, 3.117], [2.078, 8.852, 3.117], [2.078, 2.951, 3.117], [8.311, 0.0, 5.194], [6.233, 7.249, 5.194], [8.311, 5.901, 5.194], [6.233, 1.348, 5.194], [4.156, 0.0, 5.194], [2.078, 7.249, 5.194], [4.156, 5.901, 5.194], [2.078, 1.348, 5.194], [-0.0, 10.393, 7.212], [4.156, 4.533, 7.21], [-0.001, 4.607, 7.264], [4.153, 10.454, 7.273], [2.036, 3.018, 7.194], [6.273, 3.017, 7.194], [2.078, 8.724, 7.442], [6.228, 8.727, 7.439], [-0.0, 11.981, 9.067], [4.156, 0.278, 9.151], [4.149, 5.934, 9.209], [-0.009, 5.479, 9.595], [1.999, 1.654, 9.538], [6.308, 1.654, 9.539], [2.013, 7.073, 9.607], [6.286, 7.078, 9.606], [-0.0, 10.067, 10.664], [4.155, 10.102, 10.67], [4.155, 3.825, 11.029], [-0.001, 3.012, 11.514], [2.084, 11.891, 11.711], [6.225, 11.891, 11.711], [2.081, 8.67, 11.807], [6.236, 8.67, 11.808], [6.266, 4.196, 12.877], [2.042, 4.195, 12.878], [0.003, 10.23, 13.031], [4.158, 10.187, 13.047], [0.001, 0.82, 13.396], [4.156, 0.737, 13.491], [2.061, 6.525, 13.514], [6.253, 6.525, 13.516], [4.155, 4.846, 14.637], [4.156, 8.001, 14.632], [0.0, 8.036, 14.636], [6.242, 2.177, 14.667], [2.072, 2.177, 14.667], [-0.001, 4.88, 14.698], [6.237, 10.789, 14.759], [2.076, 10.789, 14.76], [4.156, 0.441, 15.882], [0.001, 0.454, 15.848], [6.227, 6.306, 15.88], [2.083, 6.307, 15.879], [4.158, 2.767, 16.421], [0.002, 2.768, 16.435], [6.232, 8.624, 16.419], [2.082, 8.623, 16.42], [4.157, 10.1, 17.575], [0.002, 10.109, 17.563], [6.236, 4.203, 17.605], [2.08, 4.202, 17.6], [4.155, 6.893, 17.69], [-0.001, 6.895, 17.688], [6.242, 1.002, 17.67], [2.07, 0.999, 17.67], [4.155, 2.461, 18.821], [0.004, 2.46, 18.834], [6.236, 8.367, 18.818], [2.074, 8.365, 18.818], [4.153, 4.77, 19.388], [0.009, 4.776, 19.388], [6.238, 10.683, 19.377], [2.076, 10.679, 19.381]]}, "structure_relaxed_in_r2scan": {"lattice_angstrom": [[8.311, 0.0, 0.0], [0.0, 11.803, 0.0], [-1.975, -1.433, 39.349]], "species": ["Sc", "Sc", "Sc", "Sc", "Sc", "Sc", "Sc", "Sc", "Si", "Si", "Si", "Si", "Si", "Si", "Si", "Si", "Sc", "Sc", "Sc", "Sc", "Sc", "Sc", "Sc", "Sc", "In", "In", "As", "As", "As", "As", "As", "In", "In", "Sc", "Al", "Al", "As", "As", "Al", "Al", "As", "As", "As", "As", "As", "As", "In", "In", "In", "In", "Al", "Al", "Al", "Al", "As", "As", "As", "As", "As", "As", "As", "As", "In", "In", "In", "In", "Al", "As", "Al", "As", "Al", "As", "Al", "As", "As", "As", "As", "As", "In", "In", "In", "In", "Al", "As", "Al", "As", "Al", "As", "Al", "As", "As", "As", "As", "As", "In", "In", "In", "In", "Al", "As", "Al", "As", "Al", "As", "Al", "As", "As", "As", "As", "As", "In", "In", "In", "In", "Al", "Al", "Al", "Al", "As", "As", "As", "As", "As", "As", "In", "Sc", "Sc", "Sc", "Sc", "Sc", "As", "As", "Si", "Si", "Si", "Si", "Si", "Si", "Sc", "Sc", "Sc", "Sc", "Sc", "Sc", "Sc", "Sc", "Si", "Si", "Si", "Si", "Si", "Si", "Si", "Si", "Sc", "Sc", "Sc", "Sc", "Sc", "Sc", "Sc", "Sc", "Si", "Si", "Si", "Si", "Si", "Si", "Si", "Si"], "cartesian_positions_angstrom": [[8.221, 7.674, -18.798], [4.042, 7.678, -18.795], [6.13, 1.797, -18.78], [1.974, 1.797, -18.758], [6.127, 10.414, -18.718], [8.213, 4.474, -18.694], [4.054, 4.467, -18.699], [1.97, 10.423, -18.684], [6.116, 5.939, -17.535], [8.195, 11.877, -17.53], [4.053, 11.861, -17.52], [2.005, 5.965, -17.51], [6.119, 8.262, -17.054], [1.984, 8.33, -16.955], [4.059, 2.356, -16.867], [8.209, 2.373, -16.863], [8.25, 6.434, -15.882], [8.076, 9.719, -15.825], [6.118, 3.903, -15.832], [2.0, 3.861, -15.835], [6.126, 0.654, -15.777], [4.18, 9.697, -15.764], [1.958, 0.594, -15.723], [4.025, 6.521, -15.748], [6.307, 7.748, -14.236], [1.746, 8.159, -14.098], [6.145, 10.466, -13.863], [8.284, 4.568, -13.767], [4.088, 4.513, -13.752], [3.254, 11.084, -13.624], [0.724, 10.884, -13.601], [6.246, 2.591, -13.441], [2.01, 2.545, -13.412], [4.306, 8.976, -12.385], [0.026, 5.848, -11.664], [4.149, 5.712, -11.597], [2.148, 7.248, -11.528], [6.197, 7.176, -11.504], [0.054, 11.777, -11.394], [4.04, 0.197, -11.39], [6.248, 1.285, -11.24], [1.99, 1.461, -11.081], [4.148, 10.383, -9.468], [8.288, 4.68, -9.406], [4.174, 4.592, -9.361], [-0.0, 10.39, -9.354], [6.26, 8.78, -9.387], [2.05, 8.776, -9.37], [6.264, 3.015, -9.296], [2.044, 3.124, -9.14], [4.167, 11.78, -7.308], [-0.003, 11.778, -7.281], [4.164, 5.906, -7.275], [8.296, 5.922, -7.277], [6.239, 1.342, -7.271], [6.221, 7.262, -7.263], [2.082, 7.238, -7.261], [2.079, 1.325, -7.242], [8.311, 10.455, -5.194], [8.311, 4.554, -5.194], [4.156, 10.455, -5.194], [4.156, 4.554, -5.194], [6.233, 8.852, -5.194], [6.233, 2.951, -5.194], [2.078, 8.852, -5.194], [2.078, 2.951, -5.194], [8.311, 0.0, -3.117], [6.233, 7.249, -3.117], [8.311, 5.901, -3.117], [6.233, 1.348, -3.117], [4.156, 0.0, -3.117], [2.078, 7.249, -3.117], [4.156, 5.901, -3.117], [2.078, 1.348, -3.117], [8.311, 10.455, -1.039], [8.311, 4.554, -1.039], [4.156, 10.455, -1.039], [4.156, 4.554, -1.039], [6.233, 8.852, -1.039], [6.233, 2.951, -1.039], [2.078, 8.852, -1.039], [2.078, 2.951, -1.039], [8.311, 0.0, 1.039], [6.233, 7.249, 1.039], [8.311, 5.901, 1.039], [6.233, 1.348, 1.039], [4.156, 0.0, 1.039], [2.078, 7.249, 1.039], [4.156, 5.901, 1.039], [2.078, 1.348, 1.039], [8.311, 10.455, 3.117], [8.311, 4.554, 3.117], [4.156, 10.455, 3.117], [4.156, 4.554, 3.117], [6.233, 8.852, 3.117], [6.233, 2.951, 3.117], [2.078, 8.852, 3.117], [2.078, 2.951, 3.117], [8.311, 0.0, 5.194], [6.233, 7.249, 5.194], [8.311, 5.901, 5.194], [6.233, 1.348, 5.194], [4.156, 0.0, 5.194], [2.078, 7.249, 5.194], [4.156, 5.901, 5.194], [2.078, 1.348, 5.194], [-0.0, 10.411, 7.216], [4.156, 4.506, 7.181], [-0.0, 4.599, 7.251], [4.155, 10.463, 7.264], [2.026, 3.002, 7.218], [6.285, 3.002, 7.218], [2.076, 8.74, 7.455], [6.233, 8.741, 7.454], [-0.0, 11.974, 9.126], [4.156, 0.261, 9.177], [4.155, 5.969, 9.14], [-0.001, 5.427, 9.636], [2.016, 1.645, 9.544], [6.293, 1.646, 9.544], [2.006, 7.063, 9.56], [6.303, 7.064, 9.56], [-0.0, 10.042, 10.668], [4.156, 10.079, 10.668], [4.156, 4.018, 11.098], [-0.002, 2.998, 11.522], [2.084, 11.818, 11.717], [6.227, 11.819, 11.717], [2.084, 8.662, 11.787], [6.228, 8.662, 11.786], [6.274, 4.177, 12.868], [2.037, 4.176, 12.866], [0.001, 10.198, 13.044], [4.156, 10.157, 13.05], [-0.0, 0.824, 13.372], [4.157, 0.752, 13.467], [2.057, 6.519, 13.489], [6.252, 6.52, 13.489], [4.154, 4.827, 14.61], [4.155, 7.988, 14.645], [-0.001, 8.02, 14.66], [6.243, 2.157, 14.691], [2.07, 2.155, 14.691], [0.001, 4.867, 14.667], [6.229, 10.79, 14.755], [2.084, 10.789, 14.755], [4.157, 0.44, 15.881], [0.001, 0.452, 15.851], [6.225, 6.29, 15.884], [2.085, 6.292, 15.883], [4.157, 2.768, 16.422], [0.001, 2.765, 16.446], [6.228, 8.606, 16.421], [2.082, 8.608, 16.42], [4.154, 10.093, 17.59], [-0.001, 10.092, 17.576], [6.232, 4.199, 17.632], [2.082, 4.199, 17.626], [4.154, 6.911, 17.685], [0.0, 6.911, 17.683], [6.24, 1.027, 17.67], [2.074, 1.023, 17.669], [4.156, 2.471, 18.837], [0.003, 2.468, 18.857], [6.233, 8.374, 18.848], [2.074, 8.373, 18.848], [4.151, 4.776, 19.397], [0.005, 4.79, 19.393], [6.234, 10.699, 19.375], [2.074, 10.696, 19.381]]}}, {"contact_face": "(110)", "contact_strains_percent": [-1.5, -4.5], "area_angstrom2": 73.6, "formula": "Al19As43In20Sc34Si24", "electron_barrier_eV": 0.15, "hole_barrier_eV": 1.21, "interface_energy_J_per_m2": 0.29, "rough_electron_barriers_at_the_semiconductors_upper_and_lower_faces_from_the_field_in_its_middle_eV": [0.05, 0.25], "k_mesh": [4, 4, 1], "largest_force_eV_per_angstrom": 0.058, "relaxation_settled": true, "thickest_mixed_layer_angstrom": 1.9, "contact_atoms": 58, "contact_atoms_over_3.6_angstrom_from_the_semiconductors": 40, "structure_from_the_learned_potential": {"lattice_angstrom": [[4.156, 5.901, 0.0], [-8.311, 5.901, 0.0], [3.138, -0.751, 42.467]], "species": ["Si", "Si", "Si", "Si", "Si", "Si", "Si", "Si", "Sc", "Sc", "Sc", "Sc", "Sc", "Sc", "Sc", "As", "As", "Sc", "In", "Sc", "In", "As", "As", "Al", "As", "As", "Al", "As", "Al", "As", "As", "As", "In", "In", "In", "Al", "Al", "Al", "As", "As", "As", "As", "As", "As", "In", "In", "In", "Al", "As", "Al", "As", "Al", "As", "As", "As", "As", "In", "In", "In", "Al", "As", "Al", "As", "Al", "As", "As", "As", "As", "In", "In", "In", "Al", "As", "Al", "As", "Al", "As", "As", "As", "As", "In", "In", "In", "Al", "As", "Al", "Al", "As", "As", "As", "In", "In", "As", "As", "Sc", "In", "Al", "As", "As", "As", "Sc", "Sc", "Sc", "Sc", "Sc", "Sc", "Sc", "Sc", "Si", "Si", "Si", "Si", "Si", "Si", "Si", "Si", "Sc", "Sc", "Sc", "Sc", "Sc", "Sc", "Sc", "Sc", "Si", "Si", "Si", "Si", "Si", "Si", "Si", "Si", "Sc", "Sc", "Sc", "Sc", "Sc", "Sc", "Sc", "Sc"], "cartesian_positions_angstrom": [[-3.355, 10.025, -18.231], [-1.268, 3.971, -18.21], [0.82, 7.033, -18.216], [-5.423, 7.003, -18.17], [-3.252, 7.765, -17.598], [0.956, 4.711, -17.571], [-5.327, 4.692, -17.534], [-1.144, 1.68, -17.499], [-1.312, 6.215, -16.808], [-5.291, 9.246, -16.502], [-3.272, 3.333, -16.451], [-7.43, 6.205, -16.414], [-0.196, 3.332, -15.566], [-4.343, 6.294, -15.575], [1.728, 6.1, -15.322], [-0.424, 7.591, -14.835], [-4.294, 10.892, -14.129], [-2.323, 9.083, -13.991], [-6.006, 8.277, -13.809], [-1.838, 5.716, -13.689], [-2.304, 2.727, -13.517], [-4.292, 4.66, -13.38], [0.419, 4.408, -13.221], [-4.165, 11.755, -11.649], [-2.094, 7.386, -11.608], [-6.232, 7.203, -11.44], [-4.132, 5.939, -11.278], [2.118, 7.243, -11.349], [0.067, 5.914, -11.275], [-4.163, 10.451, -9.497], [-4.13, 4.527, -9.286], [-0.005, 4.572, -9.25], [-6.253, 8.863, -9.39], [-2.082, 8.868, -9.371], [-2.046, 2.959, -9.277], [-4.139, 11.766, -7.315], [-4.166, 5.909, -7.241], [-0.001, 5.934, -7.212], [-6.24, 7.254, -7.307], [-2.088, 7.26, -7.298], [2.103, 7.221, -7.255], [-4.156, 4.554, -5.194], [-4.156, 10.455, -5.194], [0.0, 4.554, -5.194], [-2.078, 8.852, -5.194], [2.078, 2.951, -5.194], [-2.078, 2.951, -5.194], [-4.156, 5.901, -3.117], [-2.078, 7.249, -3.117], [4.156, 5.901, -3.117], [-6.233, 7.249, -3.117], [0.0, 5.901, -3.117], [2.078, 7.249, -3.117], [-4.156, 4.554, -1.039], [-4.156, 10.455, -1.039], [0.0, 4.554, -1.039], [-2.078, 8.852, -1.039], [2.078, 2.951, -1.039], [-2.078, 2.951, -1.039], [-4.156, 5.901, 1.039], [-2.078, 7.249, 1.039], [4.156, 5.901, 1.039], [-6.233, 7.249, 1.039], [0.0, 5.901, 1.039], [2.078, 7.249, 1.039], [-4.156, 4.554, 3.117], [-4.156, 10.455, 3.117], [0.0, 4.554, 3.117], [-2.078, 8.852, 3.117], [-6.233, 8.852, 3.117], [-2.078, 2.951, 3.117], [-4.156, 5.901, 5.194], [-2.078, 7.249, 5.194], [4.156, 5.901, 5.194], [-6.233, 7.249, 5.194], [0.0, 5.901, 5.194], [2.078, 7.249, 5.194], [-4.159, 10.383, 7.218], [-4.136, 4.574, 7.316], [-0.031, 4.594, 7.309], [-6.303, 8.906, 7.178], [-2.036, 8.842, 7.267], [-2.071, 2.962, 7.275], [-4.2, 11.706, 9.254], [-6.374, 7.263, 9.194], [-4.253, 6.035, 9.306], [0.132, 5.826, 9.444], [2.118, 7.258, 9.382], [-1.981, 7.206, 9.458], [-4.125, 10.155, 11.212], [-6.334, 8.673, 11.35], [-1.722, 9.04, 11.373], [-4.508, 5.279, 11.572], [0.39, 4.817, 11.785], [-1.992, 5.802, 12.031], [1.923, 7.592, 12.018], [-4.456, 11.425, 13.236], [-6.978, 7.522, 13.649], [-1.053, 7.668, 13.669], [-2.922, 4.398, 13.983], [1.123, 6.047, 14.448], [-0.843, 2.995, 14.479], [-5.08, 5.896, 14.482], [-3.078, 9.061, 14.717], [-6.118, 9.045, 15.687], [-1.996, 6.111, 15.711], [0.047, 8.964, 15.789], [-8.172, 6.067, 15.832], [0.013, 4.654, 16.603], [2.099, 7.577, 16.65], [-4.199, 7.553, 16.668], [-2.042, 10.539, 16.732], [0.14, 2.382, 17.322], [2.188, 5.298, 17.317], [-4.014, 5.289, 17.378], [-2.004, 8.242, 17.371], [-2.012, 3.874, 18.404], [-6.2, 6.826, 18.421], [0.039, 6.822, 18.388], [-4.134, 9.765, 18.402], [3.1, 6.875, 19.384], [-1.065, 9.817, 19.424], [1.023, 3.938, 19.403], [-3.149, 6.868, 19.434], [-3.238, 11.344, 20.507], [0.939, 8.404, 20.492], [-5.31, 8.402, 20.509], [-1.136, 5.46, 20.499], [-5.178, 6.096, 21.102], [-1.002, 3.152, 21.078], [-3.102, 9.045, 21.108], [1.075, 6.105, 21.082], [-3.163, 4.69, 22.176], [0.978, 1.713, 22.172], [-1.099, 7.639, 22.183], [3.042, 4.668, 22.201], [1.96, 7.7, 23.155], [-2.211, 10.636, 23.189], [-0.125, 4.725, 23.184], [-4.287, 7.657, 23.215]]}, "structure_relaxed_in_r2scan": {"lattice_angstrom": [[4.156, 5.901, 0.0], [-8.311, 5.901, 0.0], [3.169, -0.771, 42.528]], "species": ["Si", "Si", "Si", "Si", "Si", "Si", "Si", "Si", "Sc", "Sc", "Sc", "Sc", "Sc", "Sc", "Sc", "As", "As", "Sc", "In", "Sc", "In", "As", "As", "Al", "As", "As", "Al", "As", "Al", "As", "As", "As", "In", "In", "In", "Al", "Al", "Al", "As", "As", "As", "As", "As", "As", "In", "In", "In", "Al", "As", "Al", "As", "Al", "As", "As", "As", "As", "In", "In", "In", "Al", "As", "Al", "As", "Al", "As", "As", "As", "As", "In", "In", "In", "Al", "As", "Al", "As", "Al", "As", "As", "As", "As", "In", "In", "In", "Al", "As", "Al", "Al", "As", "As", "As", "In", "In", "As", "As", "Sc", "In", "Al", "As", "As", "As", "Sc", "Sc", "Sc", "Sc", "Sc", "Sc", "Sc", "Sc", "Si", "Si", "Si", "Si", "Si", "Si", "Si", "Si", "Sc", "Sc", "Sc", "Sc", "Sc", "Sc", "Sc", "Sc", "Si", "Si", "Si", "Si", "Si", "Si", "Si", "Si", "Sc", "Sc", "Sc", "Sc", "Sc", "Sc", "Sc", "Sc"], "cartesian_positions_angstrom": [[-3.352, 10.022, -18.238], [-1.278, 3.968, -18.226], [0.808, 7.028, -18.228], [-5.436, 7.005, -18.185], [-3.247, 7.754, -17.625], [0.957, 4.692, -17.591], [-5.317, 4.684, -17.528], [-1.136, 1.669, -17.494], [-1.3, 6.203, -16.794], [-5.279, 9.238, -16.511], [-3.273, 3.309, -16.445], [-7.433, 6.199, -16.424], [-0.217, 3.348, -15.572], [-4.305, 6.282, -15.603], [1.698, 6.096, -15.354], [-0.434, 7.574, -14.784], [-4.306, 10.945, -14.11], [-2.333, 9.072, -13.98], [-5.902, 8.32, -13.84], [-1.835, 5.679, -13.667], [-2.29, 2.727, -13.503], [-4.298, 4.647, -13.345], [0.412, 4.384, -13.166], [-4.16, 11.79, -11.654], [-2.103, 7.384, -11.572], [-6.231, 7.229, -11.452], [-4.145, 5.955, -11.282], [2.098, 7.239, -11.329], [0.046, 5.908, -11.28], [-4.166, 10.47, -9.482], [-4.138, 4.539, -9.276], [-0.006, 4.57, -9.239], [-6.251, 8.869, -9.41], [-2.087, 8.88, -9.381], [-2.054, 2.965, -9.293], [-4.143, 11.78, -7.327], [-4.165, 5.916, -7.251], [-0.003, 5.934, -7.225], [-6.237, 7.269, -7.303], [-2.087, 7.273, -7.292], [2.095, 7.236, -7.246], [-4.156, 4.554, -5.194], [-4.156, 10.455, -5.194], [0.0, 4.554, -5.194], [-2.078, 8.852, -5.194], [2.078, 2.951, -5.194], [-2.078, 2.951, -5.194], [-4.156, 5.901, -3.117], [-2.078, 7.249, -3.117], [4.156, 5.901, -3.117], [-6.233, 7.249, -3.117], [0.0, 5.901, -3.117], [2.078, 7.249, -3.117], [-4.156, 4.554, -1.039], [-4.156, 10.455, -1.039], [0.0, 4.554, -1.039], [-2.078, 8.852, -1.039], [2.078, 2.951, -1.039], [-2.078, 2.951, -1.039], [-4.156, 5.901, 1.039], [-2.078, 7.249, 1.039], [4.156, 5.901, 1.039], [-6.233, 7.249, 1.039], [0.0, 5.901, 1.039], [2.078, 7.249, 1.039], [-4.156, 4.554, 3.117], [-4.156, 10.455, 3.117], [0.0, 4.554, 3.117], [-2.078, 8.852, 3.117], [-6.233, 8.852, 3.117], [-2.078, 2.951, 3.117], [-4.156, 5.901, 5.194], [-2.078, 7.249, 5.194], [4.156, 5.901, 5.194], [-6.233, 7.249, 5.194], [0.0, 5.901, 5.194], [2.078, 7.249, 5.194], [-4.161, 10.391, 7.199], [-4.144, 4.566, 7.273], [-0.042, 4.606, 7.286], [-6.314, 8.914, 7.19], [-2.047, 8.84, 7.283], [-2.07, 2.953, 7.297], [-4.218, 11.724, 9.246], [-6.372, 7.26, 9.171], [-4.261, 6.012, 9.28], [0.116, 5.856, 9.429], [2.104, 7.281, 9.389], [-2.013, 7.2, 9.408], [-4.139, 10.184, 11.187], [-6.346, 8.714, 11.314], [-1.757, 9.014, 11.383], [-4.527, 5.249, 11.515], [0.359, 4.837, 11.736], [-2.026, 5.807, 12.071], [1.849, 7.714, 12.038], [-4.371, 11.438, 13.242], [-6.938, 7.57, 13.614], [-1.063, 7.67, 13.696], [-2.933, 4.405, 13.976], [1.143, 6.042, 14.443], [-0.867, 2.962, 14.544], [-5.108, 5.866, 14.53], [-3.081, 9.074, 14.758], [-6.145, 9.016, 15.707], [-1.996, 6.108, 15.724], [0.049, 8.958, 15.795], [-8.167, 6.077, 15.821], [0.019, 4.65, 16.613], [2.085, 7.565, 16.671], [-4.216, 7.557, 16.692], [-2.052, 10.538, 16.765], [0.122, 2.367, 17.334], [2.204, 5.282, 17.327], [-4.009, 5.28, 17.388], [-1.997, 8.225, 17.384], [-2.007, 3.862, 18.426], [-6.198, 6.809, 18.441], [0.042, 6.811, 18.411], [-4.117, 9.758, 18.409], [3.104, 6.851, 19.411], [-1.054, 9.802, 19.446], [1.038, 3.924, 19.41], [-3.14, 6.858, 19.453], [-3.231, 11.328, 20.519], [0.95, 8.388, 20.507], [-5.303, 8.396, 20.514], [-1.128, 5.449, 20.514], [-5.16, 6.078, 21.13], [-0.98, 3.136, 21.112], [-3.086, 9.024, 21.141], [1.091, 6.076, 21.122], [-3.148, 4.67, 22.209], [1.001, 1.695, 22.194], [-1.086, 7.629, 22.217], [3.068, 4.65, 22.234], [1.985, 7.676, 23.174], [-2.186, 10.615, 23.219], [-0.111, 4.712, 23.231], [-4.274, 7.629, 23.241]]}}], "notes_on_the_results": {"notes": ["in cells 1 and 2 the two interfaces together are rich in the semiconductor's anions, as the search could choose among a face's endings and add atoms; a real contact with fewer to draw on could have another barrier", "at electron barriers under 0.08 eV the Fermi level is inside r²SCAN's own conduction band, whose electrons may hold the barrier up", "in all of its cells the two crystals have mixed, so the interface isn't abrupt: the barrier there is that of the mixed layer found, and not of the contact's own crystal and face, and the interface energy includes the heat of that reaction, as far as this thin cell and short search let it go", "the search could add or remove atoms at the chemical potentials given, as if from a reservoir, and the interface energy includes what that gained; had the two crystals been their only source, with pure elements left over or the alloy's proportions shifted, the same cells would give 1.22 J/m², or less if those elements reacted in turn"]}, "run_times": ["structure search with the learned potential PET-MAD, 2 runs (140 to 170 atoms): 520 to 660 s each on 16 vCPUs (AMD EPYC, Intel Xeon).", "r²SCAN relaxation in our DFT code, 2 runs (140 to 170 atoms): 151 to 218 s each on 16 vCPUs (AMD EPYC).", "r²SCAN single point in our DFT code (170 atoms): 748 s on 16 vCPUs (AMD EPYC).", "r²SCAN single point in our DFT code (140 atoms): 195 s on 16 vCPUs (AMD EPYC)."]}